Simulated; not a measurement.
{"formula": "W3MoTe4Se4", "space_group": "P3m1", "property": "relaxed structure and formation energy", "method": {"name": "r²SCAN+rVV10", "program": "our DFT code", "known_error": "On layered crystals in our tests, it missed measured formation enthalpies by 0.08 eV per atom and volumes by 1.9% on average. Its competing phases and elements may have used any of our builds. Put on one zero, their energies agreed within 0.13 meV per atom in nine of ten, but about one magnetic run in fifty ended in another state."}, "notes": ["A learned potential took the relaxation's first steps, and DFT finished it. No distortion of lower symmetry was looked for, except any that an order of spins or orbitals brings, so the crystal may be unstable against one.", "The values with spin–orbit coupling rest on a further run, with no atom moved. All the others leave it out. In our tests on six compounds, our DFT code and VASP differed by 0.01 eV per atom on average in the coupling's effect on the formation energy.", "The hull is built from a list of measured and predicted phases of these elements, in the same method. Most of those were relaxed by a learned potential and then loosely by DFT, which in a few left the potential's cell as it was.", "In our tests the cohesive energies of 22 transition metals missed by 0.4 eV per atom on average, and a compound carries its elements' errors in proportion.", "A label such as W1 counts that element's sites, in the structure's order.", "The formation energy is relative to bcc W, bcc Mo, trigonal Te and trigonal Se.", "Its two gaps alone don't show whether spin–orbit coupling has inverted the bands.", "With spin–orbit coupling a gap in r²SCAN+rVV10 is usually too narrow, unless the bands are inverted, so it needn't be nearer the real one than the gap without."], "caution": "Some of these results are doubtful; see the notes after them.", "structure": {"cell": {"a": 3.415, "c": 27.37}, "sites": [["W", "1a", 0, 0, 0], ["W", "1a", 0, 0, 0.4854], ["W", "1b", "1/3", "2/3", 0.7357], ["Mo", "1b", "1/3", "2/3", 0.2493], ["Te", "1a", 0, 0, 0.6681], ["Te", "1a", 0, 0, 0.8033], ["Te", "1b", "1/3", "2/3", 0.0676], ["Te", "1b", "1/3", "2/3", 0.9324], ["Se", "1a", 0, 0, 0.19], ["Se", "1a", 0, 0, 0.3086], ["Se", "1b", "1/3", "2/3", 0.426], ["Se", "1b", "1/3", "2/3", 0.5449]], "relaxed_in": "r²SCAN+rVV10", "before_relaxation": {"source": "a calculated one from the Alexandria database", "space_group": "P3m1", "cell": {"a": 3.436, "c": 29.08}, "sites": [["W", "1a", 0, 0, 0], ["W", "1a", 0, 0, 0.4888], ["W", "1b", "1/3", "2/3", 0.7389], ["Mo", "1b", "1/3", "2/3", 0.2507], ["Te", "1a", 0, 0, 0.6748], ["Te", "1a", 0, 0, 0.8032], ["Te", "1b", "1/3", "2/3", 0.0642], ["Te", "1b", "1/3", "2/3", 0.9358], ["Se", "1a", 0, 0, 0.1944], ["Se", "1a", 0, 0, 0.3069], ["Se", "1b", "1/3", "2/3", 0.4323], ["Se", "1b", "1/3", "2/3", 0.5453]]}}, "values": {"formation_energy_eV_per_atom": -0.351, "energy_above_hull_meV_per_atom": 61, "cohesive_energy_eV_per_atom": 4.69, "band_gap_eV": 0.35, "gap_is_direct": true, "least_direct_gap_eV": 0.35, "density_g_per_cm3": 8.85, "volume_Å3_per_atom": 23.04, "magnetic_order": "none", "formation_energy_with_spin_orbit_eV_per_atom": -0.33, "band_gap_with_spin_orbit_eV": 0.17, "least_direct_gap_with_spin_orbit_eV": 0.17, "dimensions_of_bonding": 2, "is_polar": true, "nearest_neighbours_Å": {"Mo–Se": 2.55, "W–Se": 2.56, "W–Te": 2.7}, "neighbours": {"W1 and W3": "6 Te at 2.70 Å and 6 W at 3.42 Å [WTe₆ trigonal prism]", "W2": "6 Se at 2.56 Å and 6 W at 3.42 Å [WSe₆ trigonal prism]", "Mo": "6 Se at 2.55 Å [MoSe₆ trigonal prism]", "Te1, Te2, Te3 and Te4": "3 W at 2.70 Å", "Se1 and Se2": "3 Mo at 2.55 Å", "Se3 and Se4": "3 W at 2.56 Å"}, "shortest_distances_of_other_pairs_Å": {"Mo–Mo": 3.42}, "lowest_mixture_of_other_formulas": [{"formula": "WSe2", "space_group": "P6_3/mmc", "share_of_atoms": 0.5, "formation_energy_eV_per_atom": -0.614, "structure_is_from": "the Materials Project"}, {"formula": "MoTe2", "space_group": "P6_3/mmc", "share_of_atoms": 0.25, "formation_energy_eV_per_atom": -0.306, "structure_is_from": "the Materials Project"}, {"formula": "WTe2", "space_group": "Pmn2_1", "share_of_atoms": 0.25, "formation_energy_eV_per_atom": -0.115, "structure_is_from": "the Materials Project"}], "energy_above_that_mixture_meV_per_atom": 61}, "notes_on_the_results": {"notes": ["With a gap as narrow as this crystal's, r²SCAN+rVV10 can put the wrong valley lowest, as it does in Ge.", "Through their 6 Te, W1 and W3 each share edges with 6 W. Through its 6 Se, W2 shares edges with 6 W. Through its 6 Se, Mo shares edges with 6 Mo.", "The strongest bonds, judged by their lengths, form layers, and the shortest contact between those is Se–Se at 3.77 Å.", "Another structure of this formula, one from the Materials Project in space group P3m1 too, lies 2 meV per atom above the crystal, which counts as a tie, and has nearly the same volume.", "No moments survive from a start with parallel spins.", "The band gap is direct, at K.", "In r²SCAN+rVV10, a gap as narrow as this crystal's is often half the real one, or less."]}, "run_times": {"relaxation_and_ground_state": ["The learned potential PET-MAD, first guess at the structure, which DFT may not use (12 atoms): 13 s on 4 vCPUs (AMD EPYC).", "Our DFT code, r²SCAN+rVV10 single point, 4 runs (12 atoms): from 13 s (64 k-points, light settings) to 27 s (64 k-points, spin-polarised, light settings) on 4 vCPUs (AMD EPYC), summing to 77 s.", "Our DFT code, r²SCAN+rVV10 single point (12 atoms, 288 k-points): 13 s on 16 vCPUs (AMD EPYC).", "Our DFT code, r²SCAN+rVV10 relaxation, 3 runs (12 atoms): from 10 s (144 k-points, 2 steps) to 15 s (81 k-points, 7 steps) on 16 vCPUs (AMD EPYC), summing to 38 s.", "Our DFT code, r²SCAN+rVV10 single point with band energies, 2 runs (12 atoms, 144 k-points): 7 s (bands at 23 k-points) and 17 s (bands at 65 k-points) on 16 vCPUs (AMD EPYC).", "Our DFT code, r²SCAN+rVV10+SOC single point with band energies, 2 runs (12 atoms, 64 k-points): 22 s (bands at 8 k-points) and 23 s (with a search for the band edges over many further k-points) on 16 vCPUs.", "Together these used 38 vCPU-minutes."]}}